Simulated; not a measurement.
{"formula": "SrNbSbO6", "space_group": "P-31c", "property": "electronic permittivity and Born charges", "method": {"name": "HSE06 perturbation theory, with the ions held, on the structure from r²SCAN", "program": "dft", "known_error": "In our tests of HSE06 on 19 crystals without moments, the electronic permittivity was typically 2% from the measured one, and at worst 35% too low."}, "notes": ["The indices and the reflectance, at normal incidence, hold well below the gap and above the vibrations, and the polarisability is by Clausius and Mossotti's relation. A single permittivity is a mean over directions, and the single index and the reflectance follow from the mean electronic permittivity. The principal indices are listed lowest first, and the birefringence is their spread.", "Tensors have x along a and y in the plane of a and b, and a Born tensor is that of the atom at its site's listed position, with a row for each direction of the field.", "The structure's stability wasn't tested in HSE06.", "The values leave out spin–orbit coupling.", "The remaining notes are on the crystal's structure and ground state.", "In a wide-gap oxide of Ti, V, Nb, Ta, Mo or W, the gap in r²SCAN is typically 0 to 15% below the measured edge of absorption, by our tests."], "structure": {"cell": {"a": 5.332, "c": 10.628}, "sites": [["Sr", "2b", 0, 0, 0], ["Nb", "2c", "1/3", "2/3", 0.25], ["Sb", "2d", "2/3", "1/3", 0.25], ["O", "12i", 0.0014, 0.3825, 0.6467]], "relaxed_in": "r²SCAN", "starting_structure": "a calculated one from the Alexandria database"}, "values": {"electronic_permittivity": 3.56, "refractive_index": 1.89, "principal_refractive_indices": [1.699, 1.973, 1.973], "birefringence": 0.274, "reflectance_below_the_gap": 0.094, "electronic_polarisability_Å3_per_formula_unit": 14.4, "electronic_permittivity_tensor": [[3.89, 0, 0], [0, 3.89, 0], [0, 0, 2.89]], "born_charges_e": [{"site": "Sr", "mean": 2.71, "tensor": [[2.49, 0.13, 0], [-0.13, 2.49, 0], [0, 0, 3.15]]}, {"site": "Nb", "mean": 5.85, "tensor": [[6.84, 0, 0], [0, 6.84, 0], [0, 0, 3.85]]}, {"site": "Sb", "mean": 4.53, "tensor": [[5.55, 0, 0], [0, 5.55, 0], [0, 0, 2.48]]}, {"site": "O", "mean": -2.18, "tensor": [[-3.22, -0.6, 0.64], [-0.51, -1.75, -0.18], [0.54, -0.29, -1.58]]}]}, "ground_state": {"method": "r²SCAN", "program": "dft", "energy_above_hull_meV_per_atom": 58, "magnetic_order": "none"}, "run_times": {"this_property": ["HSE06 single point (18 atoms, 12 k-points): 12 s on 16 vCPUs (Intel Xeon).", "HSE06 DFPT permittivity and Born charges with their ground state (18 atoms, 12 k-points, further k-points of its own for the field's response): 60 s on 16 vCPUs (Intel Xeon).", "Together these used 19 vCPU-minutes."]}}